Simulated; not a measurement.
{"formula": "ScIrCuAl", "space_group": "F-43m", "property": "Mössbauer parameters", "of": {"nucleus": "193Ir"}, "method": {"name": "r²SCAN", "program": "dft", "known_error": "In our tests its isomer shifts missed 7 measured ones by 0.12 mm/s on average, of a range of 2.5, but none was in an alloy."}, "notes": ["The parameters are for atoms at rest. They are calculated with harder PAW data than usual. Velocities are for the γ ray of 73 keV.", "The isomer shift is against Ir metal, from the density at the nucleus by a straight line that is fitted to the measured shifts of 7 sites. So few sites make the known error itself unsure, and five of them are complex ions, which we calculated in salts of our own choice.", "The values leave out spin–orbit coupling."], "values": {"sites": {"Ir": {"isomer_shift_mm_per_s": 1.34, "quadrupole_splitting_mm_per_s": 0}}}, "structure": {"cell": {"a": 6.204}, "sites": [["Sc", "4a", 0, 0, 0], ["Ir", "4c", 0.25, 0.25, 0.25], ["Cu", "4d", 0.75, 0.75, 0.75], ["Al", "4b", 0.5, 0.5, 0.5]], "relaxed_in": "r²SCAN", "starting_structure": "a calculated one from the Open Quantum Materials Database"}, "ground_state": {"method": "r²SCAN", "program": "dft", "energy_above_hull_meV_per_atom": 70, "magnetic_order": "none"}, "notes_on_the_results": {"notes": ["By Löwdin's projections, Ir's d orbitals hold 8.20 electrons. These counts move charge from anions to cations, so they compare only between sites with like neighbours, and to about 0.03 electron."]}, "run_times": {"this_property": ["r²SCAN single point with electric field gradients, 2 runs (4 atoms, 800 eV cutoff): 53 s (19×19×19 k-mesh) and 1.7 min (26×26×26 k-mesh) on 4 vCPUs (Intel Xeon).", "r²SCAN single point (4 atoms, 15×15×15 k-mesh): 15 s on 4 vCPUs (Intel Xeon).", "Together these used 11 vCPU-minutes."]}}